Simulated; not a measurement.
{"formula": "Nb2PdS5", "space_group": "C2/m", "property": "plasma frequency and Fermi velocity", "method": {"name": "r²SCAN", "program": "The DFT code and BoltzTraP2 26.3.1", "known_error": "In our tests on 28 metals, its plasma frequencies missed the measured ones by 13% in the median and were mostly too high, most of all in the magnets Fe and FeSn, at 1.7 and 2.6 times the measured."}, "notes": ["BoltzTraP2 interpolated the bands from 514 irreducible k-points. The sums over the Fermi surface are at 300 K, without spin–orbit coupling. The plasma frequency is Drude's, unscreened. All electrons are taken to have one mean free path λ, which isn't calculated. Correlations that make electrons heavier are left out."], "caution": "Some of these results are doubtful; see the notes after them.", "structure": {"cell": {"a": 12.42, "b": 3.306, "c": 15.803, "beta": 108.31}, "sites": [["Pd", "2a", 0, 0, 0], ["Pd", "2c", 0, 0, 0.5], ["Nb", "4i", 0.1436, 0, 0.3751], ["Nb", "4i", 0.4317, 0, 0.8182], ["S", "4i", 0.0816, 0, 0.8853], ["S", "4i", 0.1696, 0, 0.1184], ["S", "4i", 0.2565, 0, 0.6902], ["S", "4i", 0.3548, 0, 0.4974], ["S", "4i", 0.4914, 0, 0.3076]], "relaxed_in": "r²SCAN", "starting_structure": "a calculated one from the Materials Project"}, "values": {"plasma_frequency_eV": 1.02, "rms_fermi_velocity_1e5_m_per_s": 1.61, "resistivity_times_mean_free_path_1e-16_ohm_m2": 103, "lowest_plasma_frequency_eV": 0.45, "highest_plasma_frequency_eV": 1.26, "resistivity_times_mean_free_path_along_best_axis_1e-16_ohm_m2": 72.4, "resistivity_times_mean_free_path_along_worst_axis_1e-16_ohm_m2": 340}, "ground_state": {"method": "r²SCAN", "program": "dft", "energy_above_hull_meV_per_atom": 2, "magnetic_order": "none"}, "notes_on_the_results": {"notes": ["The plasma frequency is 1.26 eV at 2° from a, 1.16 along b and 0.45 at 2° from the normal to the ab plane, with a root mean square of 1.02.", "The resistivity times λ is 72.4 × 10⁻¹⁶ Ω m² along b, 81.1 at 3° from a and 340 at 3° from the normal to the ab plane, with a harmonic mean of 103.", "In this method it has few carriers, whose number rests on a slight overlap of the bands, so these figures are only rough."]}, "run_times": {"this_property": ["r²SCAN single point with band energies, 5 runs (16 atoms, 144 k-points): from 10 s (bands at 69 k-points) to 44 s (bands at 514 k-points) on 16 vCPUs (AMD EPYC), summing to 2.2 min.", "BoltzTraP2, band interpolation and Boltzmann transport, 3 runs (16 atoms, 5 bands): from 2 s (69 irreducible k-points) to 3 s (514 irreducible k-points) on 4 vCPUs (AMD EPYC), summing to 7 s.", "Together these used 35 vCPU-minutes."]}}